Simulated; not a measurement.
{"formula": "(NH4)2Zn(H2P2O7)2·2H2O", "space_group": "P-1", "property": "relaxed structure and formation energy", "method": {"name": "r²SCAN+rVV10", "program": "dft", "known_error": "On molecular and organic crystals with hydrogen in our tests, none with a Hubbard U, it put 14 formation energies 0.1 eV per atom below their measured enthalpies, and made volumes 5% too small, on average. Its competing phases and elements may have used any of our builds. Put on one zero, their energies agreed within 0.13 meV per atom in nine of ten, but about one magnetic run in fifty ended in another state."}, "notes": ["The hull is built from a list of measured and predicted phases of these elements, in the same method. Most of those were relaxed by a learned potential and then loosely by DFT, which in a few left the potential's cell as it was.", "The formation energy leaves out zero-point energy, which matters with so much hydrogen, and in our tests those of compounds rich in N–H bonds lay 0.06 to 0.19 eV per atom below their measured enthalpies.", "The cohesive energy is relative to free atoms, and not to free molecules.", "A label such as H1 counts that element's sites, in the structure's order.", "Our list of phases has no other structure of this formula, so none was compared.", "In a crystal of molecules, the gap in r²SCAN+rVV10 was typically 35 to 45% narrower than by G₀W₀ in our tests."], "values": {"formation_energy_eV_per_atom": -1.492, "energy_above_hull_meV_per_atom": 1, "cohesive_energy_eV_per_atom": 4.27, "band_gap_eV": 5.73, "gap_is_direct": true, "least_direct_gap_eV": 5.73, "density_g_per_cm3": 2.29, "volume_Å3_per_atom": 9.08, "magnetic_order": "none", "dimensions_of_bonding": 0, "is_polar": false, "nearest_neighbours_Å": {"H–O": 0.98, "N–H": 1.03, "P–O": 1.5, "Zn–O": 2.06}, "neighbours": {"N": "4 H at 1.03 Å", "H1 and H2": "1 O at 0.98 Å, facing 1 O at 1.73 to 1.74 Å (O–H···O 172 to 179°)", "H3 and H7": "1 O at 1.03 to 1.04 Å, facing 1 O at 1.46 Å (O–H···O 174 to 175°)", "H4, H5, H6 and H8": "1 N at 1.03 Å, facing 1 O at 1.80 to 1.93 Å (N–H···O 169 to 175°)", "Zn": "6 O (2 at 2.06, 2 at 2.07 and 2 at 2.11 Å) [ZnO₆ octahedron, angles 86 to 94°]", "P1 and P2": "4 O at 1.50 to 1.61 Å", "O1": "2 H at 0.98 Å (108° apart) and 1 Zn at 2.06 Å", "O2": "2 P at 1.60 and 1.61 Å (131° apart)", "O3 and O7": "1 P at 1.50 to 1.51 Å and 1 Zn at 2.07 to 2.11 Å (P–O–Zn 127 to 134°)", "O4 and O5": "1 H at 1.46 Å (bonded to another atom) and 1 P at 1.50 to 1.51 Å", "O6 and O8": "1 H at 1.03 to 1.04 Å and 1 P at 1.56 Å"}, "lowest_mixture_of_other_formulas": [{"formula": "NH4(H3PO4)(H2PO4)", "space_group": "P2_1/c", "share_of_atoms": 0.41, "formation_energy_eV_per_atom": -1.438, "structure_is_from": "the Materials Project"}, {"formula": "NH4H2PO4", "space_group": "Fdd2", "share_of_atoms": 0.369, "formation_energy_eV_per_atom": -1.296, "structure_is_from": "the Materials Project"}, {"formula": "Zn2P2O7", "space_group": "C2/c", "share_of_atoms": 0.113, "formation_energy_eV_per_atom": -2.228, "structure_is_from": "the Materials Project"}, {"formula": "Zn(H2PO4)2·2H2O", "space_group": "P2_1/c", "share_of_atoms": 0.108, "formation_energy_eV_per_atom": -1.606, "structure_is_from": "the Materials Project"}], "energy_above_that_mixture_meV_per_atom": 1}, "measured": ["Measured at 301 K: a = 7.007 Å, b = 7.339 Å, c = 7.796 Å, α = 81.24°, β = 71.08° and γ = 88.15° (Essehli et al., Acta Crystallographica E, 2005; COD 2205202). The relaxed volume is 5.5% smaller. In the measured cell, the relaxed fractional coordinates put every atom but H within 0.20 Å of its measured place, and every H within 0.32 Å. A measured place of H is often rough, above all where it was found with X-rays, which hardly see H and put it too near the atom that it is bonded to.", "Measured: volume 9.61 Å³/atom (301 K, diffraction)."], "structure": {"cell": {"a": 6.951, "b": 7.183, "c": 7.731, "alpha": 79.64, "beta": 68.9, "gamma": 87.53}, "sites": [["N", "2i", 0.4219, 0.7882, 0.1952], ["H", "2i", 0.1051, 0.2084, 0.6621], ["H", "2i", 0.1236, 0.3417, 0.7996], ["H", "2i", 0.2491, 0.4753, 0.0408], ["H", "2i", 0.322, 0.8929, 0.1751], ["H", "2i", 0.3633, 0.6592, 0.1959], ["H", "2i", 0.4392, 0.7857, 0.3225], ["H", "2i", 0.4048, 0.2172, 0.4385], ["H", "2i", 0.4367, 0.1852, 0.9112], ["Zn", "1a", 0, 0, 0], ["P", "2i", 0.1463, 0.2333, 0.2713], ["P", "2i", 0.27, 0.7148, 0.7355], ["O", "2i", 0.046, 0.2348, 0.7907], ["O", "2i", 0.0955, 0.7316, 0.6413], ["O", "2i", 0.1861, 0.1104, 0.1227], ["O", "2i", 0.2092, 0.1554, 0.4358], ["O", "2i", 0.2466, 0.5177, 0.8501], ["O", "2i", 0.255, 0.4309, 0.1744], ["O", "2i", 0.2615, 0.8748, 0.8382], ["O", "2i", 0.4641, 0.7327, 0.5505]], "relaxed_in": "r²SCAN+rVV10", "before_relaxation": {"source": "a measured one from the Crystallography Open Database", "space_group": "P-1", "cell": {"a": 7.007, "b": 7.339, "c": 7.796, "alpha": 81.24, "beta": 71.08, "gamma": 88.15}, "sites": [["N", "2i", 0.4171, 0.7899, 0.202], ["H", "2i", 0.102, 0.205, 0.6662], ["H", "2i", 0.118, 0.305, 0.796], ["H", "2i", 0.226, 0.478, 0.061], ["H", "2i", 0.337, 0.878, 0.172], ["H", "2i", 0.379, 0.681, 0.184], ["H", "2i", 0.408, 0.785, 0.3199], ["H", "2i", 0.448, 0.231, 0.412], ["H", "2i", 0.4548, 0.185, 0.869], ["Zn", "1a", 0, 0, 0], ["P", "2i", 0.1561, 0.2411, 0.2562], ["P", "2i", 0.2582, 0.7105, 0.7441], ["O", "2i", 0.056, 0.2172, 0.7782], ["O", "2i", 0.0814, 0.7336, 0.6537], ["O", "2i", 0.1912, 0.1185, 0.1113], ["O", "2i", 0.2283, 0.1708, 0.4143], ["O", "2i", 0.2456, 0.5158, 0.8426], ["O", "2i", 0.249, 0.4354, 0.1662], ["O", "2i", 0.2489, 0.8567, 0.8603], ["O", "2i", 0.4409, 0.7373, 0.5654]]}}, "notes_on_the_results": {"notes": ["DFT reaches this structure both by itself and after a learned potential has taken the relaxation's first steps. No distortion of lower symmetry was looked for, except any that an order of spins or orbitals brings, so the crystal may be unstable against one.", "Its volume ends 5% smaller than in the measured structure from which it began. The calculation leaves out thermal and zero-point expansion.", "Through its 6 O, Zn shares corners with 4 P. Through its 4 O, each P shares corners with 1 Zn and 1 P (P–O–P 131°). That count leaves out N.", "The strongest bonds, judged by their lengths, form separate ZnH₈P₄O₁₆ and NH₄ groups, and the shortest contact between those is H–O at 1.46 Å. That joins two of one kind of part, and not parts of different kinds. Between atoms other than H it is O–O at 2.48 Å.", "The formation energy is relative to N₂ molecules, H₂ molecules, hcp Zn, black P (measured enthalpies usually start from red P or else from white P, which lies higher) and O₂ molecules.", "The relaxed crystal is itself among the listed phases, one from the Materials Project, and the Materials Project or the COD lists a sample in its space group.", "No moments survive from a start with parallel spins.", "The band gap is direct, at Γ. The valence bands are as high at the zone-boundary point k = (0.5, 0, 0), to within 0.01 eV. Here k is in the reciprocal axes of the conventional cell."]}, "run_times": {"relaxation_and_ground_state": ["The learned potential PET-MAD, first guess at the structure, which DFT may not use (39 atoms): 25 s on 4 vCPUs (AMD EPYC).", "r²SCAN+rVV10 single point, 2 runs (39 atoms, 36 k-points, spin-polarised): 12 to 13 s each on 16 vCPUs (AMD EPYC).", "r²SCAN+rVV10 relaxation, 4 runs (39 atoms): from 14 s (18 k-points, 10 steps) to 30 s (36 k-points, 13 steps) on 16 vCPUs (AMD EPYC), summing to 77 s.", "r²SCAN+rVV10 single point with band energies, 2 runs (39 atoms, 36 k-points): 11 s (bands at 29 k-points) and 24 s (bands at 124 k-points) on 16 vCPUs (AMD EPYC).", "Together these used 38 vCPU-minutes."]}}